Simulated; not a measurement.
{"formula": "Ca2MgO3", "space_group": "Immm", "property": "Seebeck coefficient against doping and temperature", "of": {"carriers": "holes"}, "method": {"name": "Boltzmann equation at a constant relaxation time, on r²SCAN's bands with spin–orbit coupling", "program": "The DFT code and BoltzTraP2 26.3.1", "known_error": "In our only tests with gaps over 1 eV in r²SCAN, on three oxides and TiCoSb, whose gaps reach 2.2 eV, it fell short of all 14 measured coefficients, typically by a third."}, "notes": ["BoltzTraP2 interpolated the bands from 261 k-points that symmetry leaves distinct, and misses further points near the edges by about 1 meV.", "Each mass is that of one parabolic band with as many holes and the same conductivity or Seebeck coefficient.", "The values without an axis are for grains of all orientations side by side.", "While one sign of carrier conducts, the coefficient depends on how the relaxation time changes with energy, and not on its length. The second set of values has scattering in proportion to the density of states, which in doped crystals missed measurements by more, nearly always falling short, and sometimes had the wrong sign.", "Doping only moves the Fermi level in the static crystal's bands, which is crude at 10²¹ per cm³. Phonon drag and polarons are left out, and whether the crystal can be so doped or so heated isn't calculated.", "The remaining notes are on the crystal's structure and ground state.", "The gap in r²SCAN is typically 20 to 30% too narrow, by our tests."], "caution": "Some of these results are doubtful; see the notes after them.", "values": {"net_doping_per_cm3": [1e+18, 1e+19, 1e+20, 1e+21], "seebeck_coefficient_microvolt_per_K": {"300 K": [608, 412, 232, 102], "600 K": [741, 543, 349, 177], "900 K": [812, 614, 417, 231]}, "seebeck_coefficient_with_scattering_by_density_of_states_microvolt_per_K": {"300 K": [502, 306, 135, 50], "600 K": [636, 438, 248, 99], "900 K": [712, 514, 318, 143]}, "seebeck_coefficient_by_axis_microvolt_per_K": {"a": {"300 K": [644, 447, 263, 112], "600 K": [762, 564, 368, 185], "900 K": [823, 624, 427, 237]}, "b": {"300 K": [583, 387, 210, 92], "600 K": [722, 524, 331, 167], "900 K": [802, 604, 407, 226]}, "c": {"300 K": [638, 440, 252, 108], "600 K": [755, 557, 361, 183], "900 K": [817, 619, 422, 233]}}, "conductivity_over_relaxation_time_1e18_per_ohm_m_s": {"300 K": [0.017, 0.17, 1.6, 14], "600 K": [0.014, 0.14, 1.4, 13], "900 K": [0.012, 0.12, 1.2, 12]}, "conductivity_over_relaxation_time_by_axis_1e18_per_ohm_m_s": {"a": {"300 K": [0.011, 0.11, 1.1, 12], "600 K": [0.011, 0.11, 1.1, 11], "900 K": [0.011, 0.11, 1.1, 10]}, "b": {"300 K": [0.029, 0.28, 2.5, 18], "600 K": [0.02, 0.2, 1.9, 16], "900 K": [0.016, 0.16, 1.6, 14]}, "c": {"300 K": [0.012, 0.12, 1.2, 12], "600 K": [0.011, 0.11, 1.1, 11], "900 K": [0.01, 0.1, 1.0, 10]}}, "fermi_level_below_the_valence_band_top_eV": {"300 K": [-0.11, -0.05, 0.02, 0.12], "600 K": [-0.3, -0.18, -0.05, 0.09], "900 K": [-0.51, -0.34, -0.15, 0.04]}, "conductivity_mass_in_electron_masses": {"300 K": [1.7, 1.7, 1.8, 2.0], "600 K": [2.0, 2.0, 2.0, 2.2], "900 K": [2.3, 2.3, 2.3, 2.4]}, "seebeck_mass_in_electron_masses": {"300 K": [2.4, 2.5, 2.7, 3.7], "600 K": [3.4, 3.4, 3.5, 3.9], "900 K": [3.9, 3.9, 4.0, 4.2]}, "highest_power_factor_over_relaxation_time_1e10_W_per_m_K2_s": {"300 K": 15, "600 K": 40, "900 K": 62}, "doping_at_that_power_factor_per_cm3": {"300 K": 1e+21, "600 K": 1e+21, "900 K": 1e+21}, "seebeck_coefficient_at_that_power_factor_microvolt_per_K": {"300 K": 102, "600 K": 177, "900 K": 231}, "gap_of_these_bands_eV": 4.75}, "structure": {"cell": {"a": 3.237, "b": 4.675, "c": 9.793}, "sites": [["Ca", "4i", 0, 0, 0.3343], ["Mg", "2a", 0, 0, 0], ["O", "2d", 0.5, 0, 0.5], ["O", "4j", 0.5, 0, 0.1514]], "relaxed_in": "r²SCAN", "starting_structure": "a calculated one from the Alexandria database"}, "ground_state": {"method": "r²SCAN", "program": "dft", "energy_above_hull_meV_per_atom": 94, "magnetic_order": "none"}, "notes_on_the_results": {"notes": ["The bands have a gap of 4.75 eV, against a gap of 4.76 eV without spin–orbit coupling.", "Within 0.3 eV of their top, the valence bands have maxima at Γ (one valley), at Γ (one valley, 0.04 eV lower) and at Γ (one valley, 0.09 eV lower).", "The highest power factor is sought among the dopings of 10¹⁷ to 10²¹ per cm³ that give the coefficient the carriers' own sign, and leave the Fermi level within 0.5 eV of the gap. At 300, 600 and 900 K it is still rising at one of those limits."]}, "run_times": {"this_property": ["r²SCAN+SOC single point with band energies, 2 runs (6 atoms, 128 k-points): 5 s (bands at 93 k-points) and 8 s (bands at 159 k-points) on 16 vCPUs (AMD EPYC).", "r²SCAN+SOC single point with band energies (6 atoms, 128 k-points, bands at 49 k-points): 24 s on 4 vCPUs (Intel Xeon).", "BoltzTraP2, band interpolation and Boltzmann transport (6 atoms, 9 bands, 261 irreducible k-points): 12 s on 4 vCPUs (AMD EPYC).", "BoltzTraP2, band interpolation and search for valleys (6 atoms, 9 bands, 261 irreducible k-points): 6 s on 4 vCPUs (AMD EPYC).", "Together these used 6.3 vCPU-minutes."]}}